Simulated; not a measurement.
{"property": "core-level binding energies and their shifts (XPS)", "surface": "bare TiN(100)", "species": "Si(nPr)(OMe)3 (trimethoxy(propyl)silane), adsorbed whole. 3 of its O are each bonded to 1 Ti of the surface; its Si is bonded to 1 N of the surface.", "structure_from": "r²SCAN+rVV10 in our DFT code relaxed it, after a search with a learned potential. It's the lowest structure found in which the adsorbate stays whole, and its reactions, which may lead lower, weren't searched for. In that functional it lies at -2.28 eV from the clean slab and the free adsorbate.", "series": ["Core levels after adsorption of Si(nPr)(OMe)3 on the metals, nitrides and oxides that meet in selective deposition, changing the surface"], "slab": "The slab was cut from the bulk crystal, with 4 atomic layers. The lowest 2 are held at the bulk's places. Its pattern was then repeated in a wider cell. Here its cell has 80 Ti, 80 N, Si, 6 C, 16 H and 3 O in all, on 1.78 nm², which makes 0.56 of the added species per nm².", "definition": "A binding energy is the energy that takes one electron out of that atom's core shell, with the other electrons relaxed and the nuclei held, as in the main line of an X-ray photoelectron spectrum (XPS). It counts from the Fermi level. For a shift from a gas, the clean face's work function is added. A shift is this line less the other, so that a positive one is a higher binding energy. Its initial-state part is the change in the depth of the shell's Kohn–Sham level without a hole, and its final-state part is the rest, which is negative where the hole is better screened. Satellites, multiplets and vibrations are left out.", "method": "Plane-wave PAW DFT in VASP 6.6.1, in r²SCAN, RPBE and PBEsol, all on that one structure, with a cutoff of 450 eV, real-space projectors, Gaussian smearing of 0.15 eV, a shifted 3×3 mesh, and the Coulomb kernel cut off across the vacuum. The PAW files are Ti_sv, N_GW, Si_GW, C, H and O. Each energy is the difference of two self-consistent total energies, with and without the hole (ΔSCF). The hole is spherical and has no spin, and the rest of the core is frozen. The runs have no spin. The electron goes to the Fermi level. Our own classical correction, for a charge and its mirror image with the calculated dipole, takes out the repulsion of the hole's periodic images. Charges are Bader's, from critic2, and count the hole's own. They're only a rough guide to a shift, since a hole makes its atom's basin swell, and the border between two atoms of one element moves easily. So a species' gain of Bader electrons overstates what the hole draws from the slab, most of all where its atom is bonded to the surface. A bond here is a distance within about 0.4 Å of the sum of two covalent radii.", "scale": "The calculation gives only differences, so each functional is made to match one measured line of each element, which no shift depends on: Si 2p3/2 at 107.1 eV in SiH4 gas (our estimate from the 107.3 eV that Ozaki et al., 2016 give for Si 2p, which we take for the doublet's centre); O 1s at 539.9 eV in H2O gas (as given by Ozaki et al., 2016); C 1s at 290.84 eV in CH4 gas (as given by Wang and Chong, 2025); Ti 2p3/2 at 453.8 eV from the Fermi level in titanium (as given by the X-Ray Data Booklet); N 1s at 405.52 eV in NH3 gas (as given by Jana and Herbert, 2023).", "known_errors": "Our lab check was on faces of metals, clean and with atoms or small molecules. r²SCAN missed 19 measured shifts of the substrate's own top atoms by 0.07 eV on average, or 20% of their mean size (RPBE by 0.06 eV and PBEsol by 0.06 eV), and by 0.1 at most, and had the right sign in 15 of the 15 of 0.2 eV or more. It missed 34 binding energies by 0.20 eV on average, or 0.05% (RPBE by 0.26 eV and PBEsol by 0.27 eV), and by 0.7 at most. In a change of those from one species or surface to another it missed by 0.29 eV, or 23% of the changes' mean size. That met our own marks. It had no case like this one, with such a species on this sort of substrate, so these values' errors may be larger. The scale of Ti is set in a metallic crystal, and carries over to other materials less well. On such scales r²SCAN's binding energies of gases were off from measurements by -0.1 to +0.1 eV for Sn, -1.2 to -0.3 eV for Ti, -1.1 to -0.3 eV for Cr, +0.3 to +0.4 eV for Fe and +0.2 to +0.9 eV for Co (at most 0.3%), and no other element was tested. A distance between such a line and another element's has that error too, and shifts between like compounds should be surer. On the molecules by which we chose the PAW files, r²SCAN's shifts differed on average from those of all-electron PySCF, whose whole core relaxes, by 0.18 eV for Si (7%; 6 molecules; 0.11 eV in the final-state part alone), 0.03 eV for O (2%; 8 molecules; 0.05 eV in the final-state part alone), 0.05 eV for C (1%; 10 molecules; 0.03 eV in the final-state part alone), 0.09 eV for Ti (3%; 3 molecules; 0.10 eV in the final-state part alone) and 0.04 eV for N (1%; 8 molecules; 0.02 eV in the final-state part alone). In tests on Al, Cu or Ru, a line moved by 0.02 eV on average and 0.07 at most with the holes twice as far apart, at the same coverage (6 holes, in PBEsol); by 0.01 eV on average and 0.02 at most with a finer k-mesh (6 holes, in PBEsol); by 0.04 eV on average and 0.14 at most with a cutoff of 600 eV and exact projectors (6 holes, in r²SCAN). At the top of a tall species the holes' distance moved one by 0.11 eV. No thicker slab of a metal was tested. No shift of a surface species from a free molecule was checked against measurements, and such a one also has the error of the face's vacuum level. The lines are for this coverage, and include the field of the species in the other cells. In three PBEsol tests outside metals, a quarter of the coverage moved a line by 0.14 to 0.37 eV, or 14 to 27% of the species' change to the vacuum level. A line also depends on its structure: bonds 0.02 Å shorter moved one molecule's Hf 4f by 0.22 eV.", "substrate": {"about": "Its own lines are of a hole in a supercell of 128 atoms of the bulk crystal, at the slab's calculated lattice. The scales' crystals have lattices of their own, so even a pure metal's line can differ a little from the one that sets its scale.", "binding_energy_eV": {"Ti 2p3/2": {"r²SCAN": 454.73, "RPBE": 454.75, "PBEsol": 454.76}, "N 1s": {"r²SCAN": 397.22, "RPBE": 397.22, "PBEsol": 397.43}}, "clean_face's_work_function_eV": {"r²SCAN": 2.71, "RPBE": 2.63, "PBEsol": 2.91}, "work_function_with_the_species_in_r²SCAN_eV": 2.42}, "lines": [{"line": "Si 2p3/2", "atom": "Si1", "which_is": "Si in Si(nPr)(OMe)3, bonded to 3 O and C, and to N of the surface", "atoms_like_it_with_itself": 1, "bond_lengths_ang": {"O": [1.71, 1.83, 1.83], "C": [1.9], "surface N": [1.78]}, "height_over_the_clean_face's_outermost_heavy_atom_ang": 2.0, "doubt": "With a hole in every cell the work function is under 2 eV, so the species probably draws too many electrons. In one such test, putting the holes twice as far apart cut those by 30%, and the line by 0.11 eV.", "binding_energy_eV": {"r²SCAN": 102.7, "RPBE": 102.51, "PBEsol": 102.41}, "shifts": [{"from": "free Si(nPr)(OMe)3's Si bonded to 3 O and C", "eV": {"r²SCAN": -1.72, "RPBE": -1.84, "PBEsol": -1.71}, "initial-state_part_in_r²SCAN_eV": 0.67, "final-state_part_in_r²SCAN_eV": -2.39}], "in_r²SCAN": {"bader_charge_without_and_with_the_hole_e": [3.05, 2.69], "species'_gain_of_bader_electrons_with_the_hole": 0.67, "correction_for_the_hole's_images_already_included_eV": -0.02}}, {"line": "O 1s", "atom": "O2", "which_is": "O in Si(nPr)(OMe)3, bonded to C and Si, and to Ti of the surface", "atoms_like_it_with_itself": 2, "bond_lengths_ang": {"C": [1.41], "Si": [1.83], "surface Ti": [2.07]}, "height_over_the_clean_face's_outermost_heavy_atom_ang": 2.0, "doubt": "With a hole in every cell the work function is under 2 eV, so the species probably draws too many electrons. In one such test, putting the holes twice as far apart cut those by 30%, and the line by 0.11 eV.", "binding_energy_eV": {"r²SCAN": 532.77, "RPBE": 532.63, "PBEsol": 532.72}, "shifts": [{"from": "free Si(nPr)(OMe)3's O bonded to C and Si", "eV": {"r²SCAN": -2.33, "RPBE": -2.43, "PBEsol": -2.28}, "initial-state_part_in_r²SCAN_eV": 0.05, "final-state_part_in_r²SCAN_eV": -2.38}], "in_r²SCAN": {"bader_charge_without_and_with_the_hole_e": [-1.35, -0.8], "species'_gain_of_bader_electrons_with_the_hole": 0.35, "range_of_the_like_atoms'_initial-state_shifts_from_this_one_eV": [0.0, 0.1], "correction_for_the_hole's_images_already_included_eV": -0.03}}, {"line": "O 1s", "atom": "O3", "which_is": "O in Si(nPr)(OMe)3, bonded to C and Si, and to Ti of the surface", "atoms_like_it_with_itself": 1, "bond_lengths_ang": {"C": [1.42], "Si": [1.71], "surface Ti": [2.27]}, "height_over_the_clean_face's_outermost_heavy_atom_ang": 2.2, "doubt": "With a hole in every cell the work function is under 2 eV, so the species probably draws too many electrons. In one such test, putting the holes twice as far apart cut those by 30%, and the line by 0.11 eV.", "binding_energy_eV": {"r²SCAN": 533.58, "RPBE": 533.4, "PBEsol": 533.48}, "shifts": [{"from": "free Si(nPr)(OMe)3's O bonded to C and Si", "eV": {"r²SCAN": -1.46, "RPBE": -1.61, "PBEsol": -1.47}, "initial-state_part_in_r²SCAN_eV": 0.72, "final-state_part_in_r²SCAN_eV": -2.18}], "in_r²SCAN": {"bader_charge_without_and_with_the_hole_e": [-1.39, -0.82], "species'_gain_of_bader_electrons_with_the_hole": 0.38, "correction_for_the_hole's_images_already_included_eV": -0.02}}, {"line": "C 1s", "atom": "C4", "which_is": "C in Si(nPr)(OMe)3, bonded to 3 H and O", "atoms_like_it_with_itself": 3, "bond_lengths_ang": {"H": [1.09, 1.09, 1.1], "O": [1.41]}, "height_over_the_clean_face's_outermost_heavy_atom_ang": 3.0, "doubt": "With a hole in every cell the work function is under 2 eV, so the species probably draws too many electrons. In one such test, putting the holes twice as far apart cut those by 30%, and the line by 0.11 eV.", "binding_energy_eV": {"r²SCAN": 287.59, "RPBE": 287.4, "PBEsol": 287.34}, "shifts": [{"from": "free Si(nPr)(OMe)3's C bonded to 3 H and O (the mean of 3 such atoms, at 292.16 eV in r²SCAN, which lie from 292.09 to 292.29)", "eV": {"r²SCAN": -1.87, "RPBE": -2.02, "PBEsol": -1.86}, "initial-state_part_in_r²SCAN_eV": 0.22, "final-state_part_in_r²SCAN_eV": -2.09}], "in_r²SCAN": {"bader_charge_without_and_with_the_hole_e": [0.5, -0.61], "species'_gain_of_bader_electrons_with_the_hole": 0.54, "range_of_the_like_atoms'_initial-state_shifts_from_this_one_eV": [-0.2, 0.13], "correction_for_the_hole's_images_already_included_eV": -0.01}}, {"line": "C 1s", "atom": "C5", "which_is": "C in Si(nPr)(OMe)3, bonded to 2 H, C and Si", "atoms_like_it_with_itself": 1, "bond_lengths_ang": {"H": [1.09, 1.09], "C": [1.54], "Si": [1.9]}, "height_over_the_clean_face's_outermost_heavy_atom_ang": 3.5, "doubt": "With a hole in every cell the work function is under 2 eV, so the species probably draws too many electrons. In one such test, putting the holes twice as far apart cut those by 30%, and the line by 0.11 eV.", "binding_energy_eV": {"r²SCAN": 285.43, "RPBE": 285.34, "PBEsol": 285.34}, "shifts": [{"from": "free Si(nPr)(OMe)3's C bonded to 2 H, C and Si", "eV": {"r²SCAN": -1.64, "RPBE": -1.78, "PBEsol": -1.65}, "initial-state_part_in_r²SCAN_eV": 0.06, "final-state_part_in_r²SCAN_eV": -1.7}], "in_r²SCAN": {"bader_charge_without_and_with_the_hole_e": [-0.62, -1.34], "species'_gain_of_bader_electrons_with_the_hole": 0.42, "correction_for_the_hole's_images_already_included_eV": -0.06}}, {"line": "C 1s", "atom": "C6", "which_is": "C in Si(nPr)(OMe)3, bonded to 2 H and 2 C", "atoms_like_it_with_itself": 1, "bond_lengths_ang": {"H": [1.1, 1.1], "C": [1.52, 1.54]}, "height_over_the_clean_face's_outermost_heavy_atom_ang": 2.9, "doubt": "With a hole in every cell the work function is under 2 eV, so the species probably draws too many electrons. In one such test, putting the holes twice as far apart cut those by 30%, and the line by 0.11 eV.", "binding_energy_eV": {"r²SCAN": 286.15, "RPBE": 286.06, "PBEsol": 285.98}, "shifts": [{"from": "free Si(nPr)(OMe)3's C bonded to 2 H and 2 C", "eV": {"r²SCAN": -1.72, "RPBE": -1.83, "PBEsol": -1.75}, "initial-state_part_in_r²SCAN_eV": 0.3, "final-state_part_in_r²SCAN_eV": -2.02}], "in_r²SCAN": {"bader_charge_without_and_with_the_hole_e": [0.02, -1.07], "species'_gain_of_bader_electrons_with_the_hole": 0.39, "correction_for_the_hole's_images_already_included_eV": -0.05}}, {"line": "C 1s", "atom": "C7", "which_is": "C in Si(nPr)(OMe)3, bonded to 3 H and C", "atoms_like_it_with_itself": 1, "bond_lengths_ang": {"H": [1.09, 1.09, 1.09], "C": [1.52]}, "height_over_the_clean_face's_outermost_heavy_atom_ang": 3.9, "doubt": "With a hole in every cell the work function is under 2 eV, so the species probably draws too many electrons. In one such test, putting the holes twice as far apart cut those by 30%, and the line by 0.11 eV.", "binding_energy_eV": {"r²SCAN": 286.28, "RPBE": 286.14, "PBEsol": 286.11}, "shifts": [{"from": "free Si(nPr)(OMe)3's C bonded to 3 H and C", "eV": {"r²SCAN": -1.43, "RPBE": -1.62, "PBEsol": -1.44}, "initial-state_part_in_r²SCAN_eV": 0.28, "final-state_part_in_r²SCAN_eV": -1.71}], "in_r²SCAN": {"bader_charge_without_and_with_the_hole_e": [0.04, -1.15], "species'_gain_of_bader_electrons_with_the_hole": 0.61, "correction_for_the_hole's_images_already_included_eV": -0.02}}, {"line": "Ti 2p3/2", "atom": "Ti8", "which_is": "surface Ti bonded to 5 N, and to O of the species", "atoms_like_it_with_itself": 3, "bond_lengths_ang": {"N": [2.04, 2.08, 2.13, 2.15, 2.23], "species O": [2.08]}, "height_over_the_clean_face's_outermost_heavy_atom_ang": -0.1, "binding_energy_eV": {"r²SCAN": 454.9, "RPBE": 454.89, "PBEsol": 454.89}, "shifts": [{"from": "the substrate's own line", "eV": {"r²SCAN": 0.18, "RPBE": 0.13, "PBEsol": 0.13}, "initial-state_part_in_r²SCAN_eV": 0.27, "final-state_part_in_r²SCAN_eV": -0.09}], "in_r²SCAN": {"bader_charge_without_and_with_the_hole_e": [1.89, 1.51], "range_of_the_like_atoms'_initial-state_shifts_from_this_one_eV": [-0.08, 0.02], "correction_for_the_hole's_images_already_included_eV": 0.0}}, {"line": "N 1s", "atom": "N9", "which_is": "surface N bonded to 5 Ti, and to Si of the species", "atoms_like_it_with_itself": 1, "bond_lengths_ang": {"Ti": [2.2, 2.23, 2.24, 2.31, 2.43], "species Si": [1.78]}, "height_over_the_clean_face's_outermost_heavy_atom_ang": 0.3, "binding_energy_eV": {"r²SCAN": 397.26, "RPBE": 397.23, "PBEsol": 397.43}, "shifts": [{"from": "the substrate's own line", "eV": {"r²SCAN": 0.04, "RPBE": 0.01, "PBEsol": 0.0}, "initial-state_part_in_r²SCAN_eV": -0.24, "final-state_part_in_r²SCAN_eV": 0.28}], "in_r²SCAN": {"bader_charge_without_and_with_the_hole_e": [-2.0, -1.61], "correction_for_the_hole's_images_already_included_eV": 0.0}}], "agreement_of_the_functionals": {"shifts_whose_sign_they_agree_on": 8, "shifts_whose_sign_they_disagree_on": 0, "other_shifts_within_0.1_eV_of_zero_in_one_or_more": 1, "their_mean_span": "0.13 eV, or 9% of the shifts' mean size"}, "clean_face's_top_atoms'_binding_energies_in_r²SCAN_eV": ["N bonded to 5 Ti, 0.0 Å deep: 396.83", "Ti bonded to 5 N, 0.2 Å deep: 454.80", "N bonded to 6 Ti, 2.2 Å deep: 397.44", "Ti bonded to 6 N, 2.2 Å deep: 454.55"], "structure": {"about": "In Å, with z along the outward normal. The atoms with lines are numbered, and the rest of the species and the slab's nearest atoms follow.", "cell_ang": [[13.359, 0.0, 0.0], [0.0, 13.359, 0.0], [0.0, 0.0, 21.0]], "atoms": ["Si1 0.00 0.00 0.00", "O2 -0.61 -1.73 -0.06", "O3 1.61 -0.54 0.14", "C4 0.55 2.74 0.97", "C5 -1.17 0.32 1.46", "C6 -2.47 0.84 0.84", "C7 -3.57 1.15 1.85", "Ti8 0.49 2.16 -2.09", "N9 -0.25 0.08 -1.76", "H -4.47 1.51 1.35", "H -3.83 0.26 2.43", "H -3.24 1.92 2.55", "H -2.86 0.08 0.15", "H -2.26 1.75 0.26", "H -0.80 1.05 2.18", "H -1.38 -0.60 2.01", "O 0.47 1.77 -0.04", "H 0.92 2.32 1.91", "H -0.43 3.19 1.16", "H 1.23 3.54 0.65", "C 2.61 0.07 0.94", "H 3.52 -0.53 0.86", "H 2.81 1.09 0.60", "H 2.30 0.09 1.99", "C -0.18 -2.71 0.85", "H -0.06 -2.29 1.85", "H -0.92 -3.52 0.88", "H 0.79 -3.13 0.54", "N 1.14 4.09 -2.01", "Ti -0.90 -2.03 -2.08", "N 0.47 2.06 -4.16", "N -1.56 2.76 -2.06", "N 2.50 1.40 -2.08", "Ti -2.30 0.76 -2.17", "Ti 1.91 -0.64 -2.11", "Ti -0.20 0.06 -4.19", "N -2.90 -1.28 -2.06", "N 1.16 -2.63 -2.09", "Ti 1.13 4.05 -4.18", "N -4.22 1.41 -2.03", "Ti -0.89 4.76 -2.19", "Ti 3.16 3.41 -2.20", "Ti -1.52 2.72 -4.19", "Ti 2.45 1.39 -4.19", "N 3.83 -1.28 -2.01", "N -1.54 -3.96 -2.01", "Ti 0.49 -4.63 -2.20", "N -2.20 0.73 -4.18", "Ti -4.90 -0.62 -2.20", "N -0.86 -1.93 -4.16", "N 1.80 -0.60 -4.17", "Ti -3.55 3.43 -2.20"]}, "run_times": ["the ground state of a slab in VASP, in PBEsol and then RPBE and then r²SCAN (186 atoms): 6,741 s on 32 vCPUs (AMD EPYC).", "a core hole of a slab in VASP, in PBEsol and then RPBE and then r²SCAN, 9 runs (186 atoms): 4,338 to 7,447 s each on 32 vCPUs (AMD EPYC, Intel Xeon)."]}